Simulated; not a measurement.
{"formula": "Cs2PtH6", "space_group": "Fm-3m", "property": "Seebeck coefficient against doping and temperature", "of": {"carriers": "holes"}, "method": {"name": "Boltzmann equation at a constant relaxation time, on r²SCAN's bands with spin–orbit coupling", "program": "The DFT code and BoltzTraP2 26.3.1", "known_error": "In our only tests with gaps over 1 eV in r²SCAN, on three oxides and TiCoSb, whose gaps reach 2.2 eV, it fell short of all 14 measured coefficients, typically by a third."}, "notes": ["BoltzTraP2 interpolated the bands from 60 k-points that symmetry leaves distinct, and misses further points near the edges by about 1 meV.", "Each mass is that of one parabolic band with as many holes and the same conductivity or Seebeck coefficient.", "While one sign of carrier conducts, the coefficient depends on how the relaxation time changes with energy, and not on its length. The second set of values has scattering in proportion to the density of states, which in doped crystals missed measurements by more, nearly always falling short, and sometimes had the wrong sign.", "Doping only moves the Fermi level in the static crystal's bands, which is crude at 10²¹ per cm³. Phonon drag and polarons are left out, and whether the crystal can be so doped or so heated isn't calculated.", "The remaining notes are on the crystal's structure and ground state.", "The gap in r²SCAN is typically 20 to 30% too narrow, by our tests.", "With spin–orbit coupling a gap in r²SCAN is usually too narrow, so it needn't be nearer the real one than the gap without."], "caution": "Some of these results are doubtful; see the notes after them.", "structure": {"cell": {"a": 8.978}, "sites": [["Cs", "8c", 0.25, 0.25, 0.25], ["Pt", "4a", 0, 0, 0], ["H", "24e", 0.1828, 0, 0]], "relaxed_in": "r²SCAN", "starting_structure": "a calculated one from the Materials Project"}, "values": {"net_doping_per_cm3": [1e+18, 1e+19, 1e+20, 1e+21], "seebeck_coefficient_microvolt_per_K": {"300 K": [719, 521, 324, 140], "600 K": [787, 589, 390, 194], "900 K": [817, 618, 420, 221]}, "seebeck_coefficient_with_scattering_by_density_of_states_microvolt_per_K": {"300 K": [654, 456, 261, 92], "600 K": [751, 553, 356, 166], "900 K": [794, 596, 398, 202]}, "conductivity_over_relaxation_time_1e18_per_ohm_m_s": {"300 K": [0.0069, 0.069, 0.68, 5.7], "600 K": [0.0044, 0.044, 0.43, 3.9], "900 K": [0.0031, 0.031, 0.31, 2.8]}, "fermi_level_below_the_valence_band_top_eV": {"300 K": [-0.16, -0.1, -0.04, 0.04], "600 K": [-0.38, -0.26, -0.14, -0.01], "900 K": [-0.61, -0.44, -0.26, -0.07]}, "conductivity_mass_in_electron_masses": {"300 K": [4.1, 4.1, 4.2, 5.0], "600 K": [6.4, 6.4, 6.5, 7.2], "900 K": [9.1, 9.1, 9.2, 10]}, "seebeck_mass_in_electron_masses": {"300 K": [5.7, 5.7, 5.7, 5.5], "600 K": [4.9, 4.9, 4.8, 4.5], "900 K": [4.1, 4.1, 4.1, 3.8]}, "highest_power_factor_over_relaxation_time_1e10_W_per_m_K2_s": {"300 K": 12, "600 K": 15, "900 K": 14}, "doping_at_that_power_factor_per_cm3": {"300 K": 6e+20, "600 K": 1e+21, "900 K": 1e+21}, "seebeck_coefficient_at_that_power_factor_microvolt_per_K": {"300 K": 175, "600 K": 194, "900 K": 221}, "gap_of_these_bands_eV": 4.12}, "ground_state": {"method": "r²SCAN", "program": "dft", "energy_above_hull_meV_per_atom": 0, "magnetic_order": "none"}, "notes_on_the_results": {"notes": ["The bands have a gap of 4.12 eV, against a gap of 4.25 eV without spin–orbit coupling.", "Within 0.3 eV of their top, the valence bands have maxima at X (3 valleys) and at X (3 valleys, 0.21 eV lower). Valleys with a barrier of under 15 meV between them count as one.", "The highest power factor is sought among the dopings of 10¹⁷ to 10²¹ per cm³ that give the coefficient the carriers' own sign, and leave the Fermi level within 0.5 eV of the gap. At 600 and 900 K it is still rising at one of those limits."]}, "run_times": {"this_property": ["r²SCAN+SOC single point with band energies (9 atoms, 4×4×4 k-mesh, bands at 16 k-points): 11 s on 4 vCPUs (AMD EPYC).", "r²SCAN+SOC single point with band energies, 2 runs (9 atoms, 4×4×4 k-mesh): 6 s (bands at 20 k-points) and 9 s (bands at 44 k-points) on 16 vCPUs (AMD EPYC).", "BoltzTraP2, band interpolation and Boltzmann transport (9 atoms, 9 bands, 60 irreducible k-points): 6 s on 4 vCPUs (Intel Xeon).", "BoltzTraP2, band interpolation and search for valleys (9 atoms, 9 bands, 60 irreducible k-points): 2 s on 4 vCPUs (Intel Xeon).", "Together these used 5.3 vCPU-minutes."]}}